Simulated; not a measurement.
{"formula": "Ca2Mg2As2O", "space_group": "I4/mmm", "property": "band gap", "method": {"name": "HSE06, without phonons or spin–orbit coupling, but for the values that name the coupling", "program": "dft", "known_error": "In our tests on 150 semiconductors to which it gave 1 to 4 eV, HSE06 missed the measured gap by 0.3 eV on average, and was up to about 1 eV too narrow in ionic ones."}, "notes": ["In our tests on 16 gaps under 4 eV, HSE06 with the coupling was 0.2 eV narrower than measured on average, and it can be 1 eV narrower in an ionic crystal.", "Coordinates of k are in the reciprocal axes of the conventional cell."], "structure": {"cell": {"a": 4.208, "c": 14.993}, "sites": [["Ca", "4e", 0, 0, 0.1655], ["Mg", "4c", 0, 0.5, 0], ["As", "4e", 0, 0, 0.3698], ["O", "2a", 0, 0, 0]], "relaxed_in": "r²SCAN", "starting_structure": "a calculated one, made by putting other elements into a structure from the Materials Project or the Crystallography Open Database and relaxing it with the learned potential PET-OMat"}, "values": {"band_gap_eV": 1.74, "gap_type": "indirect", "valence_top_at": "Γ", "conduction_bottom_at": "zone-boundary point k = (0, 0, 1)", "least_direct_gap_eV": 1.78, "least_direct_gap_at": "zone-boundary point k = (0, 0, 1)", "band_gap_with_spin_orbit_eV": 1.66}, "ground_state": {"method": "r²SCAN", "program": "dft", "energy_above_hull_meV_per_atom": 12, "band_gap_eV": 1.42, "magnetic_order": "none"}, "notes_on_the_results": {"notes": ["The gap with spin–orbit coupling is HSE06's, less the 0.08 eV that the coupling takes from the gap in r²SCAN on this structure."]}, "run_times": {"this_property": ["HSE06 single point with band energies (7 atoms, 147 k-points, bands at 3 k-points): 28 s on 16 vCPUs (Intel Xeon).", "r²SCAN+SOC single point with band energies (7 atoms, 64 k-points, with a search for the band edges over many further k-points): 8 s on 16 vCPUs (AMD EPYC).", "Together these used 9.6 vCPU-minutes.", "Of these, the runs added for a study of the band edges with spin–orbit coupling (methods run: r²SCAN+SOC) used 2.1 vCPU-minutes.", "A calculation may also rest on runs that weren't added for it."]}}